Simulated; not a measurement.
{"formula": "AgI", "space_group": "F-43m", "property": "relaxed structure and ground state", "method": {"name": "revPBE+D3", "program": "dft", "in_general": "The crystal is relaxed with density functional theory in a plane-wave PAW code, using revPBE+D3, with spin. That is revPBE, a GGA functional, with the D3(BJ) correction for dispersion forces. DFT starts from a learned potential's guess (PET-MAD or PET-OMat) where that lies near the starting structure, and from the starting structure too where the guess goes far. A few collinear magnetic orders are tried wherever a moment survives, and the relaxation keeps the starting symmetry unless such an order lowers it. All this is at 0 K, for perfectly ordered crystals, without zero-point energy, spin–orbit coupling or a Hubbard U.", "caveats": ["Spin–orbit coupling, which is left out, may narrow this gap. In our tests on 207 iodides, pooled over methods from PBE and r²SCAN to hybrids and G₀W₀, it took 0.2 eV off the gap in the median, and up to 0.5."]}, "structure": {"cell": {"a": 6.479}, "sites": [["Ag", "4a", 0, 0, 0], ["I", "4c", 0.25, 0.25, 0.25]], "relaxed_in": "revPBE+D3", "starting_structure": "a measured one from the Crystallography Open Database", "before_relaxation": {"space_group": "F-43m", "cell": {"a": 6.499}, "sites": [["Ag", "4a", 0, 0, 0], ["I", "4c", 0.25, 0.25, 0.25]]}}, "values": {"volume_Å3_per_atom": 33.99, "density_g_per_cm3": 5.73, "formation_energy_eV_per_atom": -0.071, "band_gap_eV": 1.49, "least_direct_gap_eV": 1.49, "magnetic_order": "none"}, "measured": ["Measured at an unlisted temperature: a = 6.499 Å (Hull and Keen, Physical Review B, 1999; COD 9011693). The relaxed volume is 0.9% smaller."], "notes_on_the_results": {"notes": ["Relaxed AgI: space group F-43m, 2 atoms in the primitive cell, 33.99 Å³ per atom, 5.73 g/cm³", "Neighbours: Ag has 4 I at 2.81 Å [AgI₄ tetrahedron]. I has 4 Ag at 2.81 Å.", "Formation energy: −0.071 eV per atom, from fcc Ag (space group Fm-3m) and solid I₂ (space group Cmce).", "Magnetism: no moments survive from a start with parallel spins.", "Band gap (revPBE+D3): 1.49 eV, direct, at Γ. Spin–orbit coupling, which is left out, may narrow this gap. In our tests on 207 iodides, pooled over methods from PBE and r²SCAN to hybrids and G₀W₀, it took 0.2 eV off the gap in the median, and up to 0.5."]}, "run_times": {"this_calculation": ["revPBE+D3 single point, 2 runs (2 atoms): 1 s (8×8×8 k-mesh) and 2 s (5×5×5 k-mesh, spin-polarised) on 4 vCPUs (AMD EPYC).", "revPBE+D3 relaxation (2 atoms, 5×5×5 k-mesh, 6 steps): 11 s on 4 vCPUs (Intel Xeon).", "revPBE+D3 single point with band energies, 2 runs (2 atoms, 5×5×5 k-mesh): 1 s (bands at 2 k-points) and 3 s (bands at 47 k-points) on 4 vCPUs.", "s-dftd3, D3 dispersion energies at several volumes (2 atoms): 1 s on 4 vCPUs (AMD EPYC).", "Together these used 76 vCPU-seconds."]}}